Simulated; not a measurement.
{"formula": "BiInIrO6", "space_group": "P-31c", "property": "electric field gradients and quadrupole couplings", "method": {"name": "r²SCAN", "program": "dft", "known_error": "These runs use the DFT code's usual PAW data, as the ground state did."}, "notes": ["Spin–orbit coupling is left out, which can move the gradients at and beside Bi, In and Ir. In our tests it moved some heavy elements' by next to nothing, and Bi's in Bi₂Se₃ by over half.", "The gradient at Ir depends on how its open d shell is filled, which spin–orbit coupling, left out here, can change. In our tests on four salts of Fe with nearly degenerate d orbitals, the splittings were mostly 1.6 to 3 times too large.", "The remaining notes are on the crystal's structure and ground state.", "Without a U, r²SCAN can turn an insulating oxide or halide with moments into a metal.", "The magnetic orders were compared without spin–orbit coupling, which is strong on Ir, and can change which is lowest.", "r²SCAN can give a metal moments that are too large, or that the real one lacks, and can choose the wrong order."], "caution": "Some of these results are doubtful; see the notes after them.", "structure": {"cell": {"a": 5.416, "c": 9.487}, "sites": [["Bi", "2b", 0, 0, 0], ["In", "2c", "1/3", "2/3", 0.25], ["Ir", "2d", "2/3", "1/3", 0.25], ["O", "12i", 0.0308, 0.3784, 0.6357]], "relaxed_in": "r²SCAN", "starting_structure": "a calculated one from the Alexandria database"}, "values": {"sites": {"Bi": {"Vzz_1e21_V_per_m2": -5.8, "asymmetry": 0.38, "Vzz_axis": "at 50° to its shortest bond (to O)", "isotope": "209Bi", "quadrupole_coupling_size_MHz": 59.2, "highest_NQR_line_MHz": 9.75}, "In": {"Vzz_1e21_V_per_m2": 6.12, "asymmetry": 0.1, "isotope": "115In", "quadrupole_coupling_size_MHz": 114, "highest_NQR_line_MHz": 19.0}, "Ir": {"Vzz_1e21_V_per_m2": 4.96, "asymmetry": 0.32, "isotope": "191Ir", "quadrupole_coupling_size_MHz": 97.9, "highest_NQR_line_MHz": 49.8}, "O": {"Vzz_1e21_V_per_m2": 7.25, "asymmetry": 0.84, "isotope": "17O", "quadrupole_coupling_size_MHz": 4.49, "highest_NQR_line_MHz": 1.22}}}, "ground_state": {"method": "r²SCAN", "program": "dft", "energy_above_hull_meV_per_atom": 60, "magnetic_order": "antiferromagnetic"}, "notes_on_the_results": {"notes": ["The gradients are for atoms at rest. Vzz is the tensor's principal value of largest size. A coupling is the size of eQVzz/h, for the isotope's tabulated quadrupole moment Q (Stone, IAEA, INDC(NDS)-0833, 2021, and for Bi arXiv:2503.19488).", "By Löwdin's projections in the DFT code, Bi's p orbital along the axis of Vzz holds 0.51 electrons, and the two across it 0.48 each on average. These counts move charge from anions to cations, so they compare only between sites with like neighbours, and to about 0.03 electron. In our tests an imbalance of under 0.2 electron followed the gradient poorly.", "The gradient at Ir is less sure than the known error says.", "At In, Ir and O, a coarser mesh of k-points may change the gradient by up to a quarter, or by 0.04 × 10²¹ V/m² where it is small.", "The gradients are those of the magnetic state, whose order, uneven filling of the orbitals or slight distortion can give a site a gradient or an asymmetry that the structure's symmetry forbids. Where it makes a site's atoms differ, the largest is given. Vzz runs from +6.84 to +7.25 at O. An NQR line leaves out the hyperfine field of that order, which would split it.", "Where the asymmetry is near 1, Vzz's sign and axis say little.", "The remaining notes are on the crystal's structure and ground state.", "A non-collinear magnetic order, of which none was calculated, is likely to be lower.", "Spin–orbit coupling takes the ground state's density of states at the Fermi level from 0.04 to 0.10 per eV per atom."]}, "run_times": {"this_property": ["r²SCAN single point with electric field gradients (36 atoms, 224 k-points, spin-polarised): 1.9 min on 16 vCPUs (Intel Xeon).", "r²SCAN single point with electric field gradients on a coarser k-mesh as a check (36 atoms, 108 k-points, spin-polarised): 57 s on 16 vCPUs (Intel Xeon).", "r²SCAN single point (36 atoms, 180 k-points, spin-polarised): 2.2 min on 16 vCPUs (AMD EPYC).", "Together these used 82 vCPU-minutes."]}}